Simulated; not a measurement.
{"step": "Si2Cl6* → 2 SiCl3*", "face": "tetragonal MoSi₂(110)", "about": "Part of a network of reactions for the thermal atomic layer deposition of MoSi2 on itself. The slab was cut from the crystal at rev-vdW-DF2's lattice (a = 3.215, c = 7.867 Å), and is 6.8 Å thick, with its lowest 50% of atoms held and Mo and Si outermost. In rev-vdW-DF2 its surface energy is 8% above that of the lowest face that was tried, (112), at chemical potentials midway between those of the film's equilibria with its two neighbouring solids. In rev-vdW-DF2's tests of this slab with Cl, CO and an adatom, a finer k-mesh than the energies' moved an energy of adsorption by up to 0.005 eV (0.2%), a wider cell (where the site was the same) by 0.007 eV (0.3%), and more held layers by 0.04 eV (2.1%), where the percentages are of those energies' mean size. The film is taken to be this form of the crystal, though it may grow in another, or be amorphous.", "method": "Plane-wave PAW DFT in our DFT code. rev-vdW-DF2 made the structures and vibrations, from starts that learned potentials proposed, and r²SCAN+rVV10, optB88-vdW and RPBE are single points on those structures. optB88-vdW is close kin to rev-vdW-DF2, so their agreement shows little, and RPBE has no dispersion, so it binds large fragments too weakly. A star marks what is adsorbed. Each fragment is alone in its cell on a clean face, where a film that grows is crowded and rough. Energies are electronic, with no zero-point energy unless they say so. The slab is Mo28Si56, with its lowest 42 atoms held, in a cell of 1.25 nm² by 25 Å, with a dipole correction. Its k-mesh is 2×2 shifted for structures and 3×3 for energies, which are extrapolated from a Gaussian smearing of 0.2 eV. Each energy had a search for lower electronic states. rev-vdW-DF2's also tested for a magnet, and the other methods have spin only where it found one. Wavenumbers are with the slab held still, so by the reduced mass the stretch of a bond to one of its atoms is too low, by up to about half where that atom is much the lighter. Reactants and products are each at their lowest found, and apart, from runs that aren't among those timed here. For a metal complex that any cycle doses, a whole silane, H2, O2, O3 and N2O, that is only among the forms in which it lands from the gas. Free molecules and solids were relaxed in rev-vdW-DF2 too, in cells and meshes of their own, and each method has one cutoff for them and the slab. Atoms count as bonded within 1.22 times the sum of their covalent radii plus 0.1 Å, and hollows of different stacking aren't told apart.", "search": "The learned potential PET-MAD began 36 scans and 80 guesses with the bonds half made, and refined the lowest. Another learned potential climbed from 32 copies of the lowest tops. DFT tried 5 of the lowest paths, and a lower one may exist. Moves between sites and conformers are taken to be faster than the step. One calculator jumped between all these structures, which is the likely cause of any warning on its trajectory's energy.", "known_errors": ["Against 15 barriers of small molecules on Ru, Rh, Ir and NiAl, derived from measurements (three are those of functionals that match molecular beams, one of them RPBE), the mean absolute error was 0.41 eV (46% of the mean size) in rev-vdW-DF2, 0.50 (55%) in r²SCAN+rVV10, 0.35 (39%) in optB88-vdW and 0.16 (18%) in RPBE. On average rev-vdW-DF2 put the 7 from the gas 0.56 eV (77%) too low, the 5 splittings on the surface 0.29 eV (31%) too low and the 3 recombinations 0.28 eV (22%) too high. In rev-vdW-DF2, 29 differences between them of over 0.2 eV (0.87 on average) were 58% off, and 86% had the right sign. So rev-vdW-DF2 missed our pass mark (0.2 eV and 25%, with differences under 50% off and 85% right in sign). RPBE met it. Trends between faces are barely tested. No measured case had a halogen, a precursor or a large ligand, or was on Mo or a silicide.", "A random 162 steps were searched again on PET-MAD alone, about three times as hard and from another seed. In rev-vdW-DF2 its top was over 0.1 eV lower (about 14% of a typical barrier) in 24, and that much higher in 11. Only 10 of the lower ones were converged saddles that lead to the products, and those were at most 0.5 eV lower.", "As a test of the program alone, VASP made r²SCAN+rVV10 single points on the same structures for 1099 steps of smaller fragments without spin. Its barriers differed from our DFT code's by a mean 0.004 eV (0.6% of their mean size), and by at most 0.03."], "outcome": "The top is a saddle that was converged on DFT's forces, with a negative curvature along its mode. DFT relaxations from its two sides gave the structures before and after it. Those could stop at 0.05 eV/Å, so either may be a shelf and no true minimum.", "top_above_the_reactants_eV": {"rev-vdW-DF2": 0.25, "r²SCAN+rVV10": 0.37, "optB88-vdW": 0.25, "RPBE": 0.39, "range": "0.14 eV, 44% of their mean size (0.12 eV without RPBE)"}, "top_above_the_free_molecule_eV": {"rev-vdW-DF2": -1.86, "r²SCAN+rVV10": -1.6, "optB88-vdW": -1.86, "RPBE": 0.33, "range": "2.19 eV, 155% of their mean size (0.26 eV without RPBE)", "signs": "differ, but only by RPBE's"}, "reaction_energy_eV": {"rev-vdW-DF2": -1.13, "r²SCAN+rVV10": -1.01, "optB88-vdW": -1.05, "RPBE": -1.05, "range": "0.12 eV, 11% of their mean size (0.12 eV without RPBE)", "signs": "agree"}, "rates": {"about": "By transition-state theory, at kT/h over the highest in free energy of the top and the two sides, with no tunnelling, diffusion or count of equivalent paths. Where two fragments meet, a constant is per site, and is to be multiplied by both coverages. The adsorbate's atoms vibrate harmonically on a rigid slab, with imaginary modes and those under 50 cm⁻¹ raised to that, which understates the entropy of what is loosely bound.", "°C": [200, 300, 400], "forward": {"rev-vdW-DF2_zero_point_change_to_the_top_eV": -0.02, "rev-vdW-DF2_prefactor_over_the_top_at_300_°C_per_s": "3.8e+12", "log10_rate_constant_per_s": {"rev-vdW-DF2": [10.2, 10.6, 10.9], "r²SCAN+rVV10": [8.9, 9.6, 10.0], "optB88-vdW": [10.2, 10.6, 10.9], "RPBE": [8.6, 9.3, 9.8], "range": [1.6, 1.3, 1.1], "range_without_RPBE": [1.3, 1.0, 0.9]}}, "backward": {"rev-vdW-DF2_zero_point_change_to_the_top_eV": 0.01, "rev-vdW-DF2_prefactor_over_the_top_at_300_°C_per_s": "2.9e+12", "log10_rate_constant_per_s": {"rev-vdW-DF2": [-2.3, 0.3, 2.1], "r²SCAN+rVV10": [-2.2, 0.4, 2.1], "optB88-vdW": [-1.4, 1.0, 2.7], "RPBE": [-3.0, -0.3, 1.6], "range": [1.6, 1.3, 1.1], "range_without_RPBE": [0.9, 0.7, 0.6]}}, "from_the_gas": {"about": "Of an ideal gas that is trapped at every collision, and then either leaves or takes this step, on 15 sites a nm².", "collisions_per_site_and_s_at_10_Pa": [4900.0, 4500.0, 4100.0], "log10_chance_per_collision": {"rev-vdW-DF2": [0.0, 0.0, 0.0], "r²SCAN+rVV10": [0.0, 0.0, 0.0], "optB88-vdW": [0.0, 0.0, 0.0], "RPBE": [-8.8, -8.1, -7.5], "range": [8.8, 8.1, 7.5], "range_without_RPBE": [0.0, 0.0, 0.0]}}}, "in_rev-vdW-DF2": {"apart": {"Si2Cl6*": "Cl to 1 Mo (×3); Si to 1 Mo and 1 Si", "SiCl3*": "Cl to 1 Mo (×2); Si to 1 Mo and 1 Si"}, "along_the_path": {"before": {"eV_against_the_top_on_the_structures_mesh": -0.27, "parting_Si2–Si5_Å": 2.49, "bonded": "Cl to 1 Mo (×4); Si to 1 Si (×2)"}, "top": {"eV_against_the_top_on_the_structures_mesh": 0.0, "parting_Si2–Si5_Å": 3.24, "bonded": "Cl to 1 Mo (×4); Si to 1 Si (×2)"}, "after": {"eV_against_the_top_on_the_structures_mesh": -0.06, "parting_Si2–Si5_Å": 3.67, "bonded": "Cl to 1 Mo (×4); Si to 1 Si (×2)"}}, "at_the_top": {"bonds_to_the_slab_Å": {"Cl1–Mo(s)": [2.69], "Si2–Si(s)": [2.54], "Cl4–Mo(s)": [2.58], "Si5–Si(s)": [2.51], "Cl6–Mo(s)": [2.69], "Cl7–Mo(s)": [2.59]}, "own_bonds_Å": {"Cl1–Si2": 2.23, "Si2–Cl3": 2.1, "Si2–Cl4": 2.22, "Si5–Cl6": 2.23, "Si5–Cl7": 2.22, "Si5–Cl8": 2.09}, "bader_charge_e": -0.96, "bader_charges_e": {"Cl1": -0.68, "Si2": 1.57, "Cl3": -0.7, "Cl4": -0.68, "Si5": 1.58, "Cl6": -0.68, "Cl7": -0.68, "Cl8": -0.7}, "work_function_eV": {"clean": 4.45, "with_it": 4.95}, "d_band_centre_of_the_bonded_atoms_when_clean_eV": -0.11, "largest_move_of_a_slab_atom_Å": 0.2, "wavenumbers_cm-1": "54i 27 54 57 66 70 86 103 118 119 137 152 161 161 176 180 237 242 332 336 349 363 469 502", "structure_Å": "Cl1 0.00 0.00 2.56; Si2 -1.21 -1.87 2.65; Cl3 -1.37 -2.30 4.70; Cl4 -3.37 -1.35 2.49; Si5 1.79 -3.09 2.62; Cl6 0.57 -4.95 2.57; Cl7 3.94 -3.62 2.49; Cl8 1.93 -2.58 4.65; Mo(s) 0.67 -0.19 -0.04; Si(s) -0.97 -2.33 0.17; Mo(s) -3.57 -1.70 -0.06; Si(s) 1.55 -2.63 0.17; Mo(s) -0.10 -4.77 -0.04; Mo(s) 4.15 -3.26 -0.06"}}, "doubts": ["Some of these results are doubtful; see the notes after them."], "notes_on_the_results": {"doubts": ["On PET-MAD the molecule broke as it landed in 35 of 112 tries, so it probably also has a faster way to split than this one."]}, "run_times": ["a search for a fragment's poses with the learned potential PET-MAD (92 atoms): 1,335 s on 16 vCPUs (AMD EPYC).", "a search for a step's saddles with the learned potential PET-MAD (92 atoms): 3,079 s on 16 vCPUs (AMD EPYC).", "rev-vdW-DF2 search for a saddle and its ends in our DFT code, with the learned potential PET-MAD choosing the steps, 2 runs (92 atoms): 301 to 4,588 s each on 16 vCPUs (AMD EPYC).", "rev-vdW-DF2 relaxation of a slab in our DFT code (84 atoms): 23 s on 16 vCPUs (AMD EPYC).", "rev-vdW-DF2 single point on a slab in our DFT code, with a search for lower electronic states, 3 runs (84 to 92 atoms): 23 to 375 s each on 16 vCPUs (AMD EPYC, Intel Xeon).", "r²SCAN+rVV10 single point on a slab in our DFT code, with a search for lower electronic states, 2 runs (84 to 92 atoms): 89 to 362 s each on 16 vCPUs (AMD EPYC, Intel Xeon).", "optB88-vdW single point on a slab in our DFT code, with a search for lower electronic states, 2 runs (84 to 92 atoms): 34 to 72 s each on 16 vCPUs (AMD EPYC).", "RPBE single point on a slab in our DFT code, with a search for lower electronic states, 2 runs (84 to 92 atoms): 30 to 37 s each on 16 vCPUs (AMD EPYC).", "searches for saddles and their ends with a learned potential, and not DFT (92 atoms): 18 s on one shared H100.", "rev-vdW-DF2 force constants of an adsorbate by finite differences in our DFT code, 2 runs (92 atoms): 347 to 429 s each on 16 vCPUs (AMD EPYC, Intel Xeon)."]}